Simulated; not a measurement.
{"series": "dissociative adsorption, as the cover of the other sites changes (reaction: GeH₄(g) → GeH₃* + H*; crystal: Si; face: (001)-2×1; at neighbouring atoms of two dimers in one row (bare Si and bare Si))", "what_changes": "the cover of the other sites", "about": "These values are gathered from the members' own records, and the series may have further members that aren't given here. A pair of members is compared in the methods that have both. The methods disagree on it if two put it in opposite orders, each by more than any stated margin, and it's otherwise too close to tell if one is within that margin. Signs are counted likewise. A percentage is null where the mean size is within the margin. Agreement between methods doesn't show that they're right.", "quantities": [{"quantity": "the barrier from the lowest earlier minimum on the surface to the saddle, in eV", "methods_and_checks": ["Plane-wave PAW DFT on slabs in the DFT code, with no zero-point terms. A learned potential proposed the structures, r²SCAN+rVV10 converged them, and any other method is a single point on those. This sort of step missed our check against measurements. Against 3 measured activation energies of hydrides' and HCl's sticking on Si(001) and Ge(001), with zero-point terms added and the lowest of our mechanisms for each, r²SCAN+rVV10 was off by 0.33 eV on average (98% of their mean size), and too low in each. On the same structures the error was 0.26 eV (77%) in HSE06-D3(BJ), 0.21 eV (62%) in rev-vdW-DF2, 0.19 eV (57%) in RPBE. An apparent activation energy of sticking is only a rough measure of the saddle's energy from the gas. RPBE has no dispersion term, so can put a state that dispersion binds, as it does a large adsorbed molecule, far too high. The methods' agreement is therefore also counted without it."], "members": [{"member": "H", "note": "Its own record lists a doubt. Its saddle is very loose, or another motion's.", "r²SCAN+rVV10": 0.11, "HSE06-D3(BJ)": 0.16, "rev-vdW-DF2": 0.03, "RPBE": 0.04}, {"member": "none", "note": "Its own record lists a doubt.", "r²SCAN+rVV10": 0.33, "HSE06-D3(BJ)": 0.39, "rev-vdW-DF2": 0.31, "RPBE": 0.4}], "agreement": {"margin": 0.03, "all methods but RPBE": {"on_each_member's_sign": {"agree": 1, "disagree": 0, "too_close_to_tell": 1}, "on_each_pair's_order": {"agree": 1, "disagree": 0}}, "all methods": {"on_each_member's_sign": {"agree": 1, "disagree": 0, "too_close_to_tell": 1}, "on_each_pair's_order": {"agree": 1, "disagree": 0}}, "HSE06-D3(BJ) against r²SCAN+rVV10": {"on_each_member's_sign": {"agree": 2, "disagree": 0}, "on_each_pair's_order": {"agree": 1, "disagree": 0}, "mean_difference": 0.055, "mean_absolute_difference_as_percent_of_the_mean_size": 25.0, "mean_absolute_difference_in_changes_between_members_as_percent_of_their_mean_size": 4.5}, "rev-vdW-DF2 against r²SCAN+rVV10": {"on_each_member's_sign": {"agree": 1, "disagree": 0, "too_close_to_tell": 1}, "on_each_pair's_order": {"agree": 1, "disagree": 0}, "mean_difference": -0.05, "mean_absolute_difference_as_percent_of_the_mean_size": 22.7, "mean_absolute_difference_in_changes_between_members_as_percent_of_their_mean_size": 27.3}, "RPBE against r²SCAN+rVV10": {"on_each_member's_sign": {"agree": 2, "disagree": 0}, "on_each_pair's_order": {"agree": 1, "disagree": 0}, "mean_difference": 0.0, "mean_absolute_difference_as_percent_of_the_mean_size": 31.8, "mean_absolute_difference_in_changes_between_members_as_percent_of_their_mean_size": 63.6}}}, {"quantity": "the largest rise on the whole way from the reactants to the products, any desorption included, in eV", "methods_and_checks": ["Plane-wave PAW DFT on slabs in the DFT code, with no zero-point terms. A learned potential proposed the structures, r²SCAN+rVV10 converged them, and any other method is a single point on those. This sort of step missed our check against measurements. Against 3 measured activation energies of hydrides' and HCl's sticking on Si(001) and Ge(001), with zero-point terms added and the lowest of our mechanisms for each, r²SCAN+rVV10 was off by 0.33 eV on average (98% of their mean size), and too low in each. On the same structures the error was 0.26 eV (77%) in HSE06-D3(BJ), 0.21 eV (62%) in rev-vdW-DF2, 0.19 eV (57%) in RPBE. An apparent activation energy of sticking is only a rough measure of the saddle's energy from the gas. RPBE has no dispersion term, so can put a state that dispersion binds, as it does a large adsorbed molecule, far too high. The methods' agreement is therefore also counted without it."], "members": [{"member": "H", "note": "Its own record lists a doubt. Its saddle is very loose, or another motion's.", "r²SCAN+rVV10": 0.11, "HSE06-D3(BJ)": 0.16, "rev-vdW-DF2": 0.03, "RPBE": 0.13}, {"member": "none", "note": "Its own record lists a doubt.", "r²SCAN+rVV10": 0.33, "HSE06-D3(BJ)": 0.39, "rev-vdW-DF2": 0.31, "RPBE": 0.4}], "agreement": {"margin": 0.03, "all methods but RPBE": {"on_each_member's_sign": {"agree": 1, "disagree": 0, "too_close_to_tell": 1}, "on_each_pair's_order": {"agree": 1, "disagree": 0}}, "all methods": {"on_each_member's_sign": {"agree": 1, "disagree": 0, "too_close_to_tell": 1}, "on_each_pair's_order": {"agree": 1, "disagree": 0}}, "HSE06-D3(BJ) against r²SCAN+rVV10": {"on_each_member's_sign": {"agree": 2, "disagree": 0}, "on_each_pair's_order": {"agree": 1, "disagree": 0}, "mean_difference": 0.055, "mean_absolute_difference_as_percent_of_the_mean_size": 25.0, "mean_absolute_difference_in_changes_between_members_as_percent_of_their_mean_size": 4.5}, "rev-vdW-DF2 against r²SCAN+rVV10": {"on_each_member's_sign": {"agree": 1, "disagree": 0, "too_close_to_tell": 1}, "on_each_pair's_order": {"agree": 1, "disagree": 0}, "mean_difference": -0.05, "mean_absolute_difference_as_percent_of_the_mean_size": 22.7, "mean_absolute_difference_in_changes_between_members_as_percent_of_their_mean_size": 27.3}, "RPBE against r²SCAN+rVV10": {"on_each_member's_sign": {"agree": 2, "disagree": 0}, "on_each_pair's_order": {"agree": 1, "disagree": 0}, "mean_difference": 0.045, "mean_absolute_difference_as_percent_of_the_mean_size": 20.5, "mean_absolute_difference_in_changes_between_members_as_percent_of_their_mean_size": 22.7}}}, {"quantity": "the saddle's energy from the gas, in eV", "methods_and_checks": ["Plane-wave PAW DFT on slabs in the DFT code, with no zero-point terms. A learned potential proposed the structures, r²SCAN+rVV10 converged them, and any other method is a single point on those. This sort of step missed our check against measurements. Against 3 measured activation energies of hydrides' and HCl's sticking on Si(001) and Ge(001), with zero-point terms added and the lowest of our mechanisms for each, r²SCAN+rVV10 was off by 0.33 eV on average (98% of their mean size), and too low in each. On the same structures the error was 0.26 eV (77%) in HSE06-D3(BJ), 0.21 eV (62%) in rev-vdW-DF2, 0.19 eV (57%) in RPBE. An apparent activation energy of sticking is only a rough measure of the saddle's energy from the gas. RPBE has no dispersion term, so can put a state that dispersion binds, as it does a large adsorbed molecule, far too high. The methods' agreement is therefore also counted without it."], "members": [{"member": "H", "note": "Its own record lists a doubt. Its saddle is very loose, or another motion's.", "r²SCAN+rVV10": -0.13, "HSE06-D3(BJ)": -0.21, "rev-vdW-DF2": -0.34, "RPBE": 0.03}, {"member": "none", "note": "Its own record lists a doubt.", "r²SCAN+rVV10": -0.12, "HSE06-D3(BJ)": -0.14, "rev-vdW-DF2": -0.09, "RPBE": 0.36}], "agreement": {"margin": 0.03, "all methods but RPBE": {"on_each_member's_sign": {"agree": 2, "disagree": 0}, "on_each_pair's_order": {"agree": 0, "disagree": 0, "too_close_to_tell": 1}}, "all methods": {"on_each_member's_sign": {"agree": 0, "disagree": 1, "too_close_to_tell": 1}, "on_each_pair's_order": {"agree": 0, "disagree": 0, "too_close_to_tell": 1}}, "HSE06-D3(BJ) against r²SCAN+rVV10": {"on_each_member's_sign": {"agree": 2, "disagree": 0}, "on_each_pair's_order": {"agree": 0, "disagree": 0, "too_close_to_tell": 1}, "mean_difference": -0.05, "mean_absolute_difference_as_percent_of_the_mean_size": 40.0, "mean_absolute_difference_in_changes_between_members_as_percent_of_their_mean_size": null}, "rev-vdW-DF2 against r²SCAN+rVV10": {"on_each_member's_sign": {"agree": 2, "disagree": 0}, "on_each_pair's_order": {"agree": 0, "disagree": 0, "too_close_to_tell": 1}, "mean_difference": -0.09, "mean_absolute_difference_as_percent_of_the_mean_size": 96.0, "mean_absolute_difference_in_changes_between_members_as_percent_of_their_mean_size": null}, "RPBE against r²SCAN+rVV10": {"on_each_member's_sign": {"agree": 0, "disagree": 1, "too_close_to_tell": 1}, "on_each_pair's_order": {"agree": 0, "disagree": 0, "too_close_to_tell": 1}, "mean_difference": 0.32, "mean_absolute_difference_as_percent_of_the_mean_size": 256.0, "mean_absolute_difference_in_changes_between_members_as_percent_of_their_mean_size": null}}}, {"quantity": "the adsorption energy, in eV", "methods_and_checks": ["Plane-wave PAW DFT on slabs in the DFT code, with no zero-point terms. A learned potential proposed the structures, r²SCAN+rVV10 converged them, and any other method is a single point on those. This sort of step missed our check against measurements. Against 3 measured activation energies of hydrides' and HCl's sticking on Si(001) and Ge(001), with zero-point terms added and the lowest of our mechanisms for each, r²SCAN+rVV10 was off by 0.33 eV on average (98% of their mean size), and too low in each. On the same structures the error was 0.26 eV (77%) in HSE06-D3(BJ), 0.21 eV (62%) in rev-vdW-DF2, 0.19 eV (57%) in RPBE. An apparent activation energy of sticking is only a rough measure of the saddle's energy from the gas. RPBE has no dispersion term, so can put a state that dispersion binds, as it does a large adsorbed molecule, far too high. The methods' agreement is therefore also counted without it."], "members": [{"member": "H", "note": "Its own record lists a doubt.", "r²SCAN+rVV10": -0.24, "HSE06-D3(BJ)": -0.36, "rev-vdW-DF2": -0.27, "RPBE": 0.13}, {"member": "none", "note": "Its own record lists a doubt.", "r²SCAN+rVV10": -0.45, "HSE06-D3(BJ)": -0.54, "rev-vdW-DF2": -0.4, "RPBE": -0.04}], "agreement": {"margin": 0.03, "all methods but RPBE": {"on_each_member's_sign": {"agree": 2, "disagree": 0}, "on_each_pair's_order": {"agree": 1, "disagree": 0}}, "all methods": {"on_each_member's_sign": {"agree": 1, "disagree": 1}, "on_each_pair's_order": {"agree": 1, "disagree": 0}}, "HSE06-D3(BJ) against r²SCAN+rVV10": {"on_each_member's_sign": {"agree": 2, "disagree": 0}, "on_each_pair's_order": {"agree": 1, "disagree": 0}, "mean_difference": -0.105, "mean_absolute_difference_as_percent_of_the_mean_size": 30.4, "mean_absolute_difference_in_changes_between_members_as_percent_of_their_mean_size": 14.3}, "rev-vdW-DF2 against r²SCAN+rVV10": {"on_each_member's_sign": {"agree": 2, "disagree": 0}, "on_each_pair's_order": {"agree": 1, "disagree": 0}, "mean_difference": 0.01, "mean_absolute_difference_as_percent_of_the_mean_size": 11.6, "mean_absolute_difference_in_changes_between_members_as_percent_of_their_mean_size": 38.1}, "RPBE against r²SCAN+rVV10": {"on_each_member's_sign": {"agree": 1, "disagree": 1}, "on_each_pair's_order": {"agree": 1, "disagree": 0}, "mean_difference": 0.39, "mean_absolute_difference_as_percent_of_the_mean_size": 113.0, "mean_absolute_difference_in_changes_between_members_as_percent_of_their_mean_size": 19.0}}}, {"quantity": "the reaction energy, in eV", "methods_and_checks": ["Plane-wave PAW DFT on slabs in the DFT code, with no zero-point terms. A learned potential proposed the structures, r²SCAN+rVV10 converged them, and any other method is a single point on those. This sort of step missed our check against measurements. Against 3 measured activation energies of hydrides' and HCl's sticking on Si(001) and Ge(001), with zero-point terms added and the lowest of our mechanisms for each, r²SCAN+rVV10 was off by 0.33 eV on average (98% of their mean size), and too low in each. On the same structures the error was 0.26 eV (77%) in HSE06-D3(BJ), 0.21 eV (62%) in rev-vdW-DF2, 0.19 eV (57%) in RPBE. An apparent activation energy of sticking is only a rough measure of the saddle's energy from the gas. RPBE has no dispersion term, so can put a state that dispersion binds, as it does a large adsorbed molecule, far too high. The methods' agreement is therefore also counted without it."], "members": [{"member": "H", "note": "Its own record lists a doubt.", "r²SCAN+rVV10": -2.61, "HSE06-D3(BJ)": -2.74, "rev-vdW-DF2": -2.59, "RPBE": -2.18}, {"member": "none", "note": "Its own record lists a doubt.", "r²SCAN+rVV10": -2.28, "HSE06-D3(BJ)": -2.29, "rev-vdW-DF2": -1.86, "RPBE": -1.48}], "agreement": {"margin": 0.03, "all methods but RPBE": {"on_each_member's_sign": {"agree": 2, "disagree": 0}, "on_each_pair's_order": {"agree": 1, "disagree": 0}}, "all methods": {"on_each_member's_sign": {"agree": 2, "disagree": 0}, "on_each_pair's_order": {"agree": 1, "disagree": 0}}, "HSE06-D3(BJ) against r²SCAN+rVV10": {"on_each_member's_sign": {"agree": 2, "disagree": 0}, "on_each_pair's_order": {"agree": 1, "disagree": 0}, "mean_difference": -0.07, "mean_absolute_difference_as_percent_of_the_mean_size": 2.9, "mean_absolute_difference_in_changes_between_members_as_percent_of_their_mean_size": 36.4}, "rev-vdW-DF2 against r²SCAN+rVV10": {"on_each_member's_sign": {"agree": 2, "disagree": 0}, "on_each_pair's_order": {"agree": 1, "disagree": 0}, "mean_difference": 0.22, "mean_absolute_difference_as_percent_of_the_mean_size": 9.0, "mean_absolute_difference_in_changes_between_members_as_percent_of_their_mean_size": 121.2}, "RPBE against r²SCAN+rVV10": {"on_each_member's_sign": {"agree": 2, "disagree": 0}, "on_each_pair's_order": {"agree": 1, "disagree": 0}, "mean_difference": 0.615, "mean_absolute_difference_as_percent_of_the_mean_size": 25.2, "mean_absolute_difference_in_changes_between_members_as_percent_of_their_mean_size": 112.1}}}]}